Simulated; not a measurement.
{"material": "ZrB₁₂ on SiGe(001)", "family": "metallic compounds on silicon and germanium", "design": {"semiconductor": "SiGe", "face": "(001)", "contact": "ZrB12"}, "name": "ZrB₁₂ on SiGe(001)", "semiconductor": "SiGe", "semiconductor_face": "(001)", "contact": "ZrB12", "contact_structure": "relaxed from COD 8100741", "contact_space_group": "Fm-3m", "spin": "none, so any magnetic order is left out", "terminating_element": null, "segregated_element": null, "method": "Periodic cells of alternating semiconductor and contact, each with two interfaces and its own orientation of the contact, which takes the strain. The learned potential PET-MAD chose each cell's endings and arrangement. Our DFT code then relaxed all but the semiconductor's middle in r²SCAN (PAW, 480 eV). A barrier joins r²SCAN's Fermi level to the bulk's HSE06 band edges through the electrostatic potential in that middle, with spin–orbit coupling in the valence edge. It and the interface energy are means of the cell's two interfaces. The interface energy is against the bulk semiconductor and the strained contact, whose strain energy is the learned potential's, at the chemical potentials given, which are in the middle of any range that is left free, and against the pure element for any added atoms. That with no reservoir has each cell at the potentials that favour it least, of those that the two crystals allow. A relaxation has settled once its forces are under 0.12 eV/Å and the next step promises under 0.03 eV, or once they are under 0.35 eV/Å and two steps have gained under 0.03 eV.", "check_against_measurements": {"summary": "This method failed its comparison with measurements on such contacts. Against published barriers of 12 compound contacts on Si and Ge, half of them sputtered nitrides and most with one reading, it was 0.30 eV off (root mean square). The difference between two contacts was 0.36 eV off, which is worse than the 0.26 eV of predicting none, and had the right sign in only 7 of 18 pairs that differ by 0.2 eV or more. Three of the nitrides, including the worst miss, had an amorphous layer at the interface, which the calculation lacks, but it fails without them too. SiGe and interface energies are unchecked. So these values are this method's, and aren't known to be a real contact's.", "properties": {}}, "notes": ["with one cell, the barrier is that of the arrangement found, and another search could give a different one", "every interface is clean and at 0 K; the search lets the outer 3 to 4 Å of each crystal mix, which for a reactive metal can take up most or all of the contact, as that may be only 11 Å thick", "the search is short and can miss the lowest arrangement, and the barriers have no image lowering or band bending", "the k-mesh is shifted to leave out the zone's centre, so states at a band's very edge aren't sampled; a negative barrier means that the Fermi level lies in the band, and its size is rough", "VASP supplied the band edges' small steps from the k-mesh to the true extrema, and the spin–orbit shift", "SiGe is an ordered crystal, which stands for the alloy with equal parts"], "electron_barrier_eV": 0.56, "hole_barrier_eV": 0.47, "hse06_band_gap_eV": 1.03, "interface_energy_J_per_m2": 1.31, "interface_energy_with_no_reservoir_J_per_m2": 1.96, "values_are": "means over the cells", "cells_without_a_result": 0, "barrier_standard_error_eV": 0.15, "barrier_standard_error_is": "from the difference between a cell's two interfaces", "chemical_potentials_against_the_elements_eV": {"Si": 0.01, "Ge": 0.01, "Zr": -1.56, "B": -0.12}, "cells": [{"contact_face": "(111)", "contact_strains_percent": [6.1, 2.1], "area_angstrom2": 76.9, "formula": "B108Ge45Si50Zr13", "electron_barrier_eV": 0.56, "hole_barrier_eV": 0.47, "interface_energy_J_per_m2": 1.31, "rough_electron_barriers_at_the_semiconductors_upper_and_lower_faces_from_the_field_in_its_middle_eV": [0.71, 0.42], "k_mesh": [6, 2, 1], "largest_force_eV_per_angstrom": 0.101, "relaxation_settled": true, "thickest_mixed_layer_angstrom": 1.0, "contact_atoms": 121, "contact_atoms_over_3.6_angstrom_from_the_semiconductors": 64, "structure_from_the_learned_potential": {"lattice_angstrom": [[3.921, 3.921, 0.0], [-11.762, 7.841, 0.0], [4.684, -4.715, 40.199]], "species": ["B", "B", "B", "B", "B", "B", "B", "B", "B", "B", "B", "B", "B", "B", "B", "B", "B", "B", "B", "B", "B", "B", "B", "B", "B", "B", "B", "Zr", "Zr", "Zr", "Si", "Si", "Si", "Si", "Si", "Zr", "Ge", "Ge", "Ge", "Ge", "Ge", "Si", "Si", "Si", "Si", "Si", "Ge", "Ge", "Ge", "Ge", "Ge", "Si", "Si", "Si", "Si", "Si", "Ge", "Ge", "Ge", "Ge", "Ge", "Si", "Si", "Si", "Si", "Si", "Ge", "Ge", "Ge", "Ge", "Ge", "Si", "Si", "Si", "Si", "Si", "Ge", "Ge", "Ge", "Ge", "Ge", "Si", "Si", "Si", "Si", "Si", "Ge", "Ge", "Ge", "Ge", "Ge", "Si", "Si", "Si", "Si", "Si", "Ge", "Ge", "Ge", "Ge", "Ge", "Si", "Si", "Si", "Si", "Si", "Ge", "Ge", "Ge", "Ge", "Ge", "Si", "Si", "Si", "Si", "Si", "Ge", "Ge", "Ge", "Ge", "Ge", "Si", "Si", "Si", "Si", "Si", "Zr", "Zr", "Zr", "B", "B", "B", "B", "B", "B", "B", "B", "B", "B", "B", "B", "B", "B", "B", "B", "B", "B", "B", "B", "B", "B", "B", "B", "B", "B", "B", "B", "B", "B", "B", "B", "B", "B", "B", "B", "Zr", "Zr", "Zr", "B", "B", "B", "B", "B", "B", "B", "B", "B", "B", "B", "B", "B", "B", "B", "B", "B", "B", "B", "B", "B", "B", "B", "B", "B", "B", "B", "B", "B", "B", "B", "B", "B", "B", "B", "B", "Zr", "Zr", "Zr", "B", "B", "B", "B", "B", "B", "B", "B", "B"], "cartesian_positions_angstrom": [[-9.273, 9.293, -15.283], [-0.105, 5.296, -15.321], [0.308, 3.513, -15.305], [-1.768, 5.739, -15.3], [-0.948, 2.222, -15.31], [2.064, 3.117, -15.268], [-4.808, 4.861, -15.185], [-3.076, 4.395, -15.231], [-2.149, 7.528, -15.16], [-2.708, 2.678, -15.218], [-6.265, 10.005, -15.127], [-0.512, 0.467, -15.164], [-7.535, 8.749, -15.098], [-3.949, 8.002, -15.084], [-5.259, 6.632, -15.098], [-7.004, 6.997, -15.074], [-8.358, 5.762, -15.027], [-10.547, 7.851, -15.102], [-9.449, 8.497, -13.802], [-3.732, 5.231, -13.762], [-2.344, 6.432, -13.741], [-9.531, 6.775, -13.698], [0.809, 5.522, -13.771], [1.278, 3.733, -13.769], [-1.28, 1.269, -13.739], [-4.073, 6.984, -13.642], [-7.852, 7.564, -13.612], [-1.387, 3.934, -13.525], [-8.105, 10.49, -13.41], [-6.365, 5.185, -13.347], [0.429, 1.995, -12.612], [-0.607, 6.229, -12.415], [-3.754, 4.372, -11.977], [-6.925, 7.858, -11.799], [-4.582, 7.664, -11.784], [-9.585, 7.969, -11.547], [-7.793, 10.11, -10.616], [-7.712, 5.815, -10.57], [-0.03, 2.633, -10.343], [-0.122, 5.201, -10.292], [-3.958, 5.926, -10.231], [-5.837, 9.852, -9.176], [-2.012, 1.958, -9.109], [2.021, 2.061, -9.104], [-5.935, 5.806, -8.945], [-1.978, 5.833, -8.919], [-9.758, 7.88, -7.713], [-5.894, 7.87, -7.693], [2.036, 3.966, -7.635], [-2.039, 3.856, -7.596], [-1.963, 7.798, -7.553], [0.054, 0.009, -6.254], [-3.957, 7.84, -6.243], [-7.833, 7.861, -6.266], [0.004, 3.911, -6.277], [-3.937, 3.913, -6.187], [0.0, 1.96, -4.852], [-7.841, 5.881, -4.852], [-7.841, 9.802, -4.852], [0.0, 5.881, -4.852], [-3.921, 5.881, -4.852], [-5.881, 9.802, -3.465], [-1.96, 5.881, -3.465], [-5.881, 5.881, -3.465], [1.96, 1.96, -3.465], [-1.96, 1.96, -3.465], [-9.802, 7.841, -2.079], [-5.881, 3.921, -2.079], [-5.881, 7.841, -2.079], [1.96, 3.921, -2.079], [-1.96, 3.921, -2.079], [-3.921, 7.841, -0.693], [0.0, 3.921, -0.693], [-3.921, 3.921, -0.693], [-7.841, 7.841, -0.693], [0.0, 0.0, -0.693], [-7.841, 5.881, 0.693], [0.0, 5.881, 0.693], [-3.921, 5.881, 0.693], [-7.841, 9.802, 0.693], [0.0, 1.96, 0.693], [-1.96, 5.881, 2.079], [1.96, 1.96, 2.079], [-1.96, 1.96, 2.079], [-5.881, 5.881, 2.079], [-5.881, 9.802, 2.079], [-5.881, 3.921, 3.465], [1.96, 3.921, 3.465], [-1.96, 3.921, 3.465], [-5.881, 7.841, 3.465], [-9.802, 7.841, 3.465], [0.0, 3.921, 4.852], [-7.841, 7.841, 4.852], [0.0, 0.0, 4.852], [-3.921, 3.921, 4.852], [-3.921, 7.841, 4.852], [0.016, 5.892, 6.249], [-7.836, 9.792, 6.229], [-0.055, 1.951, 6.234], [-3.9, 5.885, 6.244], [-7.822, 5.88, 6.261], [-9.836, 9.786, 7.553], [-1.937, 5.928, 7.636], [-5.884, 9.758, 7.635], [-5.84, 5.882, 7.656], [-1.983, 1.963, 7.701], [-9.853, 7.845, 8.935], [1.871, 3.818, 9.008], [-1.94, 4.005, 9.039], [-5.821, 7.816, 9.079], [-5.827, 3.944, 9.082], [-7.905, 7.763, 10.31], [3.862, 3.881, 10.315], [-3.851, 4.008, 10.477], [-0.042, 3.881, 10.529], [-3.825, 7.846, 10.535], [-7.714, 9.719, 11.608], [-0.768, 1.821, 11.676], [0.573, 5.917, 11.73], [-7.804, 5.948, 11.9], [-3.683, 5.923, 11.973], [-5.753, 6.612, 13.135], [-5.948, 9.01, 13.142], [-9.319, 9.952, 13.297], [0.369, 1.35, 13.741], [-0.05, 6.446, 14.004], [-8.451, 7.213, 14.675], [-3.219, 5.703, 14.764], [1.985, 4.475, 14.835], [-6.682, 9.612, 14.958], [-5.3, 3.995, 14.995], [-5.928, 5.762, 14.986], [-0.701, 4.622, 15.061], [-2.136, 3.233, 15.088], [-0.345, 2.772, 15.084], [-7.263, 11.342, 15.049], [-8.452, 9.936, 15.071], [-3.08, 8.18, 15.126], [-7.056, 8.409, 16.405], [-6.673, 6.656, 16.407], [-7.932, 5.332, 16.39], [-1.924, 7.04, 16.485], [-5.698, 9.726, 16.428], [-10.084, 7.608, 16.462], [-1.487, 5.325, 16.531], [-4.933, 6.187, 16.502], [0.742, 3.145, 16.533], [-8.828, 8.86, 16.484], [2.463, 2.764, 16.536], [-3.697, 7.444, 16.535], [-4.443, 4.419, 16.546], [0.281, 4.906, 16.616], [-2.77, 4.004, 16.581], [-2.36, 2.25, 16.619], [-0.571, 1.831, 16.632], [-0.124, 0.16, 16.605], [-2.626, 7.783, 17.976], [-1.337, 2.563, 18.056], [-7.78, 9.123, 17.921], [-5.232, 5.156, 17.962], [0.014, 3.815, 18.026], [-6.5, 10.476, 17.903], [-6.976, 5.64, 17.91], [-1.726, 4.326, 18.014], [-8.293, 10.851, 17.995], [-4.034, 2.746, 18.636], [1.395, 1.545, 18.532], [-5.403, 7.92, 18.534], [-2.916, 6.79, 19.324], [-1.648, 1.558, 19.386], [-8.114, 8.114, 19.262], [-4.224, 5.464, 19.314], [1.011, 4.135, 19.37], [-9.455, 6.849, 19.272], [-2.462, 5.037, 19.343], [2.755, 3.722, 19.351], [-7.705, 6.349, 19.261], [-4.547, 4.444, 20.774], [0.67, 3.136, 20.833], [-5.856, 9.67, 20.683], [-1.885, 7.106, 20.78], [-0.582, 1.887, 20.814], [-7.107, 8.416, 20.707], [-2.765, 4.009, 20.793], [2.446, 2.687, 20.765], [-4.08, 9.246, 20.722], [-1.437, 5.328, 20.788], [3.76, 4.016, 20.808], [-6.667, 6.633, 20.705], [-3.662, 7.558, 20.747], [-2.359, 2.322, 20.83], [-8.9, 8.839, 20.705], [-4.98, 6.224, 20.746], [0.249, 4.91, 20.805], [-10.23, 7.524, 20.75], [-3.519, 4.759, 22.223], [1.762, 3.453, 22.246], [-8.784, 6.091, 22.146], [-2.196, 6.058, 22.229], [-0.891, 0.875, 22.253], [-7.434, 7.349, 22.135], [-3.943, 6.536, 22.197], [1.263, 5.199, 22.275], [-9.189, 7.835, 22.162], [-1.063, 3.569, 22.96], [-7.454, 10.373, 22.97], [-6.286, 4.946, 22.87], [-3.827, 3.746, 23.569], [1.464, 2.489, 23.614], [-5.19, 9.013, 23.485], [-1.224, 6.334, 23.598], [0.128, 1.204, 23.586], [-6.432, 7.658, 23.466], [0.556, 5.918, 23.643], [-9.912, 8.536, 23.513], [-4.651, 7.294, 23.52]]}, "structure_relaxed_in_r2scan": {"lattice_angstrom": [[3.921, 3.921, 0.0], [-11.762, 7.841, 0.0], [4.662, -4.605, 40.169]], "species": ["B", "B", "B", "B", "B", "B", "B", "B", "B", "B", "B", "B", "B", "B", "B", "B", "B", "B", "B", "B", "B", "B", "B", "B", "B", "B", "B", "Zr", "Zr", "Zr", "Si", "Si", "Si", "Si", "Si", "Zr", "Ge", "Ge", "Ge", "Ge", "Ge", "Si", "Si", "Si", "Si", "Si", "Ge", "Ge", "Ge", "Ge", "Ge", "Si", "Si", "Si", "Si", "Si", "Ge", "Ge", "Ge", "Ge", "Ge", "Si", "Si", "Si", "Si", "Si", "Ge", "Ge", "Ge", "Ge", "Ge", "Si", "Si", "Si", "Si", "Si", "Ge", "Ge", "Ge", "Ge", "Ge", "Si", "Si", "Si", "Si", "Si", "Ge", "Ge", "Ge", "Ge", "Ge", "Si", "Si", "Si", "Si", "Si", "Ge", "Ge", "Ge", "Ge", "Ge", "Si", "Si", "Si", "Si", "Si", "Ge", "Ge", "Ge", "Ge", "Ge", "Si", "Si", "Si", "Si", "Si", "Ge", "Ge", "Ge", "Ge", "Ge", "Si", "Si", "Si", "Si", "Si", "Zr", "Zr", "Zr", "B", "B", "B", "B", "B", "B", "B", "B", "B", "B", "B", "B", "B", "B", "B", "B", "B", "B", "B", "B", "B", "B", "B", "B", "B", "B", "B", "B", "B", "B", "B", "B", "B", "B", "B", "B", "Zr", "Zr", "Zr", "B", "B", "B", "B", "B", "B", "B", "B", "B", "B", "B", "B", "B", "B", "B", "B", "B", "B", "B", "B", "B", "B", "B", "B", "B", "B", "B", "B", "B", "B", "B", "B", "B", "B", "B", "B", "Zr", "Zr", "Zr", "B", "B", "B", "B", "B", "B", "B", "B", "B"], "cartesian_positions_angstrom": [[-9.172, 9.25, -15.254], [-0.021, 5.245, -15.281], [0.411, 3.479, -15.293], [-1.69, 5.676, -15.245], [-0.86, 2.204, -15.291], [2.158, 3.071, -15.248], [-4.739, 4.806, -15.156], [-2.999, 4.361, -15.217], [-2.068, 7.476, -15.133], [-2.624, 2.647, -15.204], [-6.202, 9.966, -15.115], [-0.411, 0.445, -15.19], [-7.465, 8.698, -15.1], [-3.86, 7.975, -15.076], [-5.173, 6.578, -15.073], [-6.899, 6.936, -15.074], [-8.278, 5.721, -15.034], [-10.471, 7.826, -15.165], [-9.386, 8.381, -13.81], [-3.69, 5.214, -13.742], [-2.269, 6.396, -13.704], [-9.398, 6.635, -13.668], [0.913, 5.484, -13.754], [1.381, 3.703, -13.743], [-1.185, 1.208, -13.72], [-3.993, 6.973, -13.614], [-7.801, 7.447, -13.627], [-1.285, 3.886, -13.484], [-8.033, 10.48, -13.404], [-6.317, 5.167, -13.341], [0.511, 1.969, -12.582], [-0.522, 6.224, -12.424], [-3.642, 4.34, -11.958], [-6.884, 7.701, -11.787], [-4.553, 7.649, -11.774], [-9.541, 7.943, -11.582], [-7.81, 10.073, -10.606], [-7.681, 5.772, -10.516], [-0.034, 2.651, -10.331], [-0.108, 5.188, -10.269], [-3.954, 5.902, -10.239], [-5.872, 9.838, -9.149], [-2.0, 1.96, -9.089], [2.017, 2.072, -9.068], [-5.903, 5.785, -8.914], [-1.973, 5.833, -8.918], [-9.776, 7.88, -7.709], [-5.885, 7.856, -7.682], [2.027, 3.974, -7.615], [-2.042, 3.861, -7.592], [-1.956, 7.783, -7.539], [0.052, 0.009, -6.242], [-3.951, 7.837, -6.237], [-7.838, 7.856, -6.268], [-0.003, 3.916, -6.268], [-3.936, 3.909, -6.179], [0.0, 1.96, -4.852], [-7.841, 5.881, -4.852], [-7.841, 9.802, -4.852], [0.0, 5.881, -4.852], [-3.921, 5.881, -4.852], [-5.881, 9.802, -3.465], [-1.96, 5.881, -3.465], [-5.881, 5.881, -3.465], [1.96, 1.96, -3.465], [-1.96, 1.96, -3.465], [-9.802, 7.841, -2.079], [-5.881, 3.921, -2.079], [-5.881, 7.841, -2.079], [1.96, 3.921, -2.079], [-1.96, 3.921, -2.079], [-3.921, 7.841, -0.693], [0.0, 3.921, -0.693], [-3.921, 3.921, -0.693], [-7.841, 7.841, -0.693], [0.0, 0.0, -0.693], [-7.841, 5.881, 0.693], [0.0, 5.881, 0.693], [-3.921, 5.881, 0.693], [-7.841, 9.802, 0.693], [0.0, 1.96, 0.693], [-1.96, 5.881, 2.079], [1.96, 1.96, 2.079], [-1.96, 1.96, 2.079], [-5.881, 5.881, 2.079], [-5.881, 9.802, 2.079], [-5.881, 3.921, 3.465], [1.96, 3.921, 3.465], [-1.96, 3.921, 3.465], [-5.881, 7.841, 3.465], [-9.802, 7.841, 3.465], [0.0, 3.921, 4.852], [-7.841, 7.841, 4.852], [0.0, 0.0, 4.852], [-3.921, 3.921, 4.852], [-3.921, 7.841, 4.852], [0.014, 5.89, 6.244], [-7.832, 9.797, 6.222], [-0.052, 1.951, 6.23], [-3.9, 5.884, 6.234], [-7.819, 5.883, 6.253], [-9.831, 9.796, 7.54], [-1.939, 5.92, 7.622], [-5.88, 9.777, 7.622], [-5.838, 5.887, 7.64], [-1.982, 1.96, 7.691], [-9.842, 7.865, 8.923], [1.88, 3.821, 9.01], [-1.939, 3.997, 9.029], [-5.826, 7.832, 9.049], [-5.837, 3.94, 9.048], [-7.896, 7.779, 10.294], [3.882, 3.896, 10.302], [-3.868, 4.017, 10.442], [-0.041, 3.896, 10.52], [-3.836, 7.846, 10.492], [-7.654, 9.735, 11.583], [-0.756, 1.826, 11.664], [0.579, 5.938, 11.715], [-7.774, 5.951, 11.862], [-3.662, 5.933, 11.928], [-5.753, 6.637, 13.088], [-5.894, 9.025, 13.108], [-9.251, 9.973, 13.275], [0.442, 1.405, 13.727], [-0.026, 6.516, 14.0], [-8.391, 7.232, 14.635], [-3.149, 5.763, 14.718], [2.026, 4.576, 14.771], [-6.601, 9.674, 14.913], [-5.273, 4.064, 14.986], [-5.883, 5.802, 14.962], [-0.658, 4.68, 15.042], [-2.066, 3.334, 15.062], [-0.294, 2.848, 15.053], [-7.208, 11.399, 14.988], [-8.372, 9.951, 15.038], [-3.079, 8.286, 15.05], [-7.0, 8.484, 16.358], [-6.606, 6.738, 16.385], [-7.856, 5.383, 16.363], [-1.843, 7.091, 16.481], [-5.622, 9.788, 16.387], [-10.038, 7.662, 16.408], [-1.413, 5.402, 16.549], [-4.855, 6.261, 16.465], [0.805, 3.206, 16.488], [-8.784, 8.903, 16.435], [2.528, 2.821, 16.5], [-3.602, 7.51, 16.514], [-4.378, 4.503, 16.513], [0.347, 4.968, 16.598], [-2.721, 4.089, 16.555], [-2.303, 2.336, 16.6], [-0.529, 1.898, 16.585], [-0.09, 0.224, 16.53], [-2.551, 7.851, 17.968], [-1.274, 2.619, 18.044], [-7.74, 9.194, 17.884], [-5.159, 5.229, 17.946], [0.093, 3.856, 18.015], [-6.429, 10.514, 17.87], [-6.9, 5.718, 17.894], [-1.667, 4.377, 18.003], [-8.2, 10.945, 17.952], [-4.028, 2.829, 18.464], [1.337, 1.488, 18.38], [-5.321, 8.046, 18.318], [-2.84, 6.856, 19.321], [-1.589, 1.639, 19.392], [-8.073, 8.191, 19.228], [-4.146, 5.54, 19.293], [1.119, 4.151, 19.354], [-9.381, 6.908, 19.237], [-2.413, 5.089, 19.326], [2.88, 3.837, 19.316], [-7.624, 6.437, 19.242], [-4.452, 4.544, 20.752], [0.733, 3.269, 20.857], [-5.764, 9.74, 20.63], [-1.817, 7.2, 20.774], [-0.51, 1.97, 20.817], [-7.048, 8.484, 20.657], [-2.636, 4.136, 20.836], [2.487, 2.797, 20.702], [-3.985, 9.339, 20.718], [-1.338, 5.466, 20.69], [3.848, 4.101, 20.78], [-6.59, 6.716, 20.687], [-3.574, 7.647, 20.745], [-2.249, 2.429, 20.848], [-8.842, 8.934, 20.671], [-4.886, 6.331, 20.706], [0.368, 5.066, 20.703], [-10.139, 7.577, 20.753], [-3.479, 4.845, 22.213], [1.842, 3.535, 22.23], [-8.744, 6.199, 22.108], [-2.117, 6.073, 22.181], [-0.819, 0.933, 22.235], [-7.368, 7.457, 22.104], [-3.867, 6.611, 22.171], [1.327, 5.261, 22.235], [-9.093, 7.963, 22.142], [-0.972, 3.649, 23.191], [-7.475, 10.289, 23.067], [-6.234, 4.99, 23.02], [-3.779, 3.811, 23.541], [1.506, 2.571, 23.596], [-5.116, 9.106, 23.451], [-1.149, 6.37, 23.551], [0.187, 1.274, 23.573], [-6.372, 7.752, 23.44], [0.632, 5.991, 23.6], [-9.831, 8.639, 23.506], [-4.592, 7.369, 23.488]]}}], "notes_on_the_results": {"notes": ["the search could add or remove atoms at the chemical potentials given, as if from a reservoir, and the interface energy includes what that gained; had the two crystals been their only source, with pure elements left over, the same cells would give 1.96 J/m², or less if those elements reacted in turn"]}, "run_times": ["structure search with the learned potential PET-MAD, 3 runs (121 to 216 atoms): 601 to 1,205 s each on 16 vCPUs (AMD EPYC).", "r²SCAN relaxation in our DFT code (216 atoms): 1,408 s on 16 vCPUs (Intel Xeon).", "r²SCAN single point in our DFT code (216 atoms): 1,351 s on 16 vCPUs (Intel Xeon)."]}